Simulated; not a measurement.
{"title": "Selective deposition: a molecule's loss from a full layer of BuSH [butanethiol] on bare Ta(110), by heat", "notation": "A star marks what is bound to the surface. Where an atom or a bond is called the face's, it may be the layer's.", "scope": "Only a few sorts of loss were searched, and “the by-product” is whatever leaves the layer. The molecule's going back as it came isn't among them. What a scission leaves on the metal wasn't followed further. No other isomer of what leaves was searched.", "series": [{"series": "Selective deposition: a molecule's loss from a layer of BuSH [butanethiol] on each surface, by heat", "what_changes": "the surface"}, {"series": "Selective deposition: a molecule's loss from a layer of each inhibitor on bare Ta(110), by heat", "what_changes": "the inhibitor"}], "method": {"slab": "The slab was cut from the bulk crystal, with 4 atomic layers. The lowest 2 are held at the bulk's places. It carries a layer of C₄H₉S from BuSH, held by S–Ta bonds (BuSH → C₄H₉S* + ½ H₂), with 7 in the cell, or 5.7 per nm². Learned potentials proposed that packing, and it's full by our own criterion. For each sort of loss up to three molecules were tried, from the half that the potential finds better held (or the nearest pairs, for a disulfide), and the easiest is given. A weaker one may go sooner, and the last ones later. For this record DFT relaxed all but the 32 held atoms of the slab's 162 (Ta₆₄C₂₈H₆₃S₇), in a periodic cell of 11.41 by 11.41 Å at 109° (1.23 nm²) that is 30 Å high.", "dft": "Plane-wave PAW DFT, with a cutoff of 510 eV (around which the plane waves fade out), a 3×3 mesh of k-points shifted from Γ by 0.5 and 0.5 of a step, Gaussian smearing of 0.2 eV and a dipole correction. Each gas is one molecule in a box, at the same cutoff. Structures were converged on r²SCAN+rVV10's own forces, to 0.03 eV/Å unless a doubt says otherwise, by our optimiser, in which a learned potential only chooses the next point. Each energy is then a single point with a search for lower electronic states, magnetic ones included. The values in optB88-vdW, rev-vdW-DF2 and RPBE are such single points on r²SCAN+rVV10's structures, and not those methods' own minima or saddles. RPBE has no dispersion term, so can put a state that dispersion binds, as it does a large adsorbed molecule, far too high.", "search_for_reactions": "The sorts of reaction were chosen by rule, from the molecule's groups and the face's sites. Each was searched with the potential PET-MAD (PET-MAD-S 1.6, learned from r²SCAN without spin), with D3(BJ) added, from many conformers at a few sites of each kind, by climbing from half-made bonds and by driving them. DFT followed the likeliest paths of the likeliest sorts, going by their tops and by how firmly their products are held. A product is its own path's, and a lower one may lie at another site. A saddle has a negative curvature in DFT, and was followed down on both sides. No barrier was searched for between the layer and a path's own start. A lower path, or another reaction altogether, may exist.", "warnings": "The optimiser's points go through the program's interface for dynamics, which can warn of a trajectory's energy whenever the search jumps to an unrelated structure. A real change of electronic state at a given structure shows against its single point, and is then listed as a doubt.", "states": "All of these are r²SCAN+rVV10's, unless a key names another method. An atom's number is its place in the cell, and a bonded neighbour is any atom within about 1.3 times the sum of the covalent radii, which at a saddle can be a mere contact. Energies count from the surface before the step, with any arriving gas far away. An imaginary wavenumber is from DFT's curvature along a direction that the optimiser's model gave, so its size is a lower limit. The dipole is the whole cell's, and is positive where its positive end is on top. Lists of vibrations hold the other atoms still, and so can give a smaller imaginary one. Positions are those of the molecule and the atoms that hold it, with the vacuum along +z."}, "known_errors": ["This method's transition states missed our check against measurements: r²SCAN+rVV10 put 18 of 19, mostly of small molecules on silicon and metals, lower against the gas than experiments do, and was off by 0.38 eV on average (76% of their mean size, or 3.7 decades in a rate at 250 °C), and rev-vdW-DF2 by 0.30 eV (59%). A second check judged r²SCAN+rVV10's mean errors by pass marks that we fixed beforehand. Its measurements are mostly of small molecules, and its desorptions mostly of weakly bound ones, near 200 K. The 55 free-energy barriers to desorption from metals were 22% off, mostly too high, which passes, but is no better than guessing one value for all (rev-vdW-DF2 was 30% off, mostly too low, and misses). Without Au and Ag r²SCAN+rVV10's error is 32%, which would miss. The 31 on bare oxides and graphite were 18% off, which passes (rev-vdW-DF2 was 29% off, and misses). The 20 prefactors of desorption were 1.5 decades off, mostly too high, which only just passes, but is no better than guessing one value for all. The 16 free-energy barriers to a first reaction on metals were 26% off, mostly too low, which misses (rev-vdW-DF2 was 26% off, mostly too low, and misses). The 14 free-energy barriers to a layer's decomposition on metals were 51% off, mostly too high, which misses, and is no better than guessing one value for all (rev-vdW-DF2 was 50% off, and misses). The worst was four times too high, in a perfect layer that left its fragments no free site, and 3 more layers gave no value. The 10 chances that a precursor reacts at a collision were 4.2 decades off, too high in 8, which misses, and is no better than guessing one value for all (rev-vdW-DF2 was 4.0 decades off, too high in 8, and misses). About half of those references are our estimates from the dose that saturates a face, whereas the calculation is for its best site. The 12 chances that H₂ or CH₄ reacts at a collision with a metal were 1.6 decades off, too high in 12, which passes (rev-vdW-DF2 was 1.0 decades off, too high in 10, and passes). The 43 full layers' densities were 27% off, which misses. On metals the outcome was right for 42 of 43 molecules that react on heating, and 18 of 27 that leave whole, which misses. Another 5 of its slowest cases hadn't ended. No rate was checked for a precursor of Mo, Ru or Hf, on a native oxide, or for any precursor on a layer.", "Outside the rates, energies are electronic ones, extrapolated to no smearing, with no zero-point, thermal or entropy terms and no spin–orbit coupling. They hold for this slab and coverage, and the slab's size wasn't varied for this case.", "The layer is one small, perfect patch, and its neighbours' rearranging adds noise to every energy. A molecule beside a gap, a step or an earlier loss may go much sooner. One that has made further bonds to the face or to its neighbours, which this layer leaves out, may go much later.", "These are calculated steps on ideal slabs, and no forecast of whether or where a film grows, even where the methods agree. A rule that we built on such steps called 22 of 50 published cases of selective deposition rightly (44%), where always saying “no selectivity” gets 25."], "doubts": ["Some of these results are doubtful; see the notes after them."], "reactions": [{"sort": "S–C scission", "equation": "C₄H₉S* → C₄H₉* + S*", "reacting_bonds": {"where_the_path's_search_began": "with the C brought to a Ta atom bonded to one S and ten Ta, for the second molecule that was tried", "bonds_to_break": ["S153–C152"], "pairs_that_the_search_drew_together": ["C152–Ta64"]}, "outcome": "One saddle was found on the path.", "values": [{"quantity": "energy of the highest saddle, from the surface before it", "eV": {"r²SCAN+rVV10": 0.3, "optB88-vdW": 0.28, "rev-vdW-DF2": 0.26, "RPBE": 0.59}, "agreement": "The slab's 3 methods with dispersion agree on the sign, and span 0.04 eV, or 13% of r²SCAN+rVV10's value. RPBE, without dispersion, has the same sign as r²SCAN+rVV10."}, {"quantity": "reaction energy with all the products on the surface, from the surface before it", "eV": {"r²SCAN+rVV10": -1.42, "optB88-vdW": -1.25, "rev-vdW-DF2": -1.25, "RPBE": -0.82}, "agreement": "The slab's 3 methods with dispersion agree on the sign, and span 0.17 eV, or 12% of r²SCAN+rVV10's value. RPBE, without dispersion, has the same sign as r²SCAN+rVV10."}], "states": [{"state": "the path's start", "is": "a minimum", "energy_eV": 0.06, "lengths_Å": {"S153–C152": 1.88, "C152–Ta64": 3.08}}, {"state": "the saddle", "is": "a saddle", "energy_eV": 0.3, "lengths_Å": {"S153–C152": 2.17, "C152–Ta64": 2.59}, "imaginary_wavenumber_per_cm": 291, "bonded_neighbours_Å": {"Ta64": "H162 2.20, C152 2.59, S153 2.64, 10 Ta at 2.80 to 3.40", "C152": "H161 1.09, H162 1.13, C151 1.51, S153 2.17, Ta64 2.59", "S153": "C152 2.17, Ta61 2.42, Ta60 2.42, Ta64 2.64, Ta57 3.04"}, "bader_charges_e": {"Ta64": 0.3, "C152": -0.21, "S153": -0.89}, "work_function_eV": 2.26, "dipole_e_Å": 1.86, "other_bonds_since_the_reactants": "Ta64–H162 formed"}, {"state": "the path's end", "is": "a minimum", "energy_eV": -1.42, "lengths_Å": {"S153–C152": 3.49, "C152–Ta64": 2.38}, "bonded_neighbours_Å": {"Ta64": "H161 2.20, C152 2.38, 10 Ta at 2.76 to 3.37, S153 2.87", "C152": "H162 1.10, H161 1.12, C151 1.53, Ta64 2.38, Ta52 2.44", "S153": "Ta61 2.42, Ta60 2.44, Ta57 2.72, Ta64 2.87"}, "bader_charges_e": {"Ta64": 0.4, "C152": -0.47, "S153": -1.12}, "work_function_eV": 2.31, "dipole_e_Å": 1.83, "other_bonds_since_the_reactants": "Ta52–C152 and Ta64–H161 formed"}], "vibrations_at_its_top": {"method": "r²SCAN+rVV10, harmonic, with imaginary wavenumbers written as negative", "moving_atoms": "CH2STa", "zero_point_energy_less_the_reactants_eV": -0.08, "wavenumbers_per_cm": [3129, 2555, 1358, 1121, 1016, 765, 625, 356, 295, 288, 232, 138, 123, 117, -250]}, "positions_Å": {"the saddle": "Ta57 -1.89 5.40 12.97; Ta60 -0.91 2.76 12.91; Ta61 1.00 5.45 12.86; Ta64 1.94 2.75 13.08; C151 2.39 4.12 16.53; C152 1.85 3.00 15.66; S153 0.23 4.01 14.65; H161 1.27 2.27 16.21; H162 2.68 2.45 15.13", "the path's end": "Ta52 4.63 2.66 13.16; Ta57 -1.85 5.39 13.03; Ta60 -0.93 2.71 12.90; Ta61 1.00 5.44 12.85; Ta64 1.88 2.71 13.05; C151 3.04 3.95 16.01; C152 3.13 2.73 15.08; S153 -0.02 4.17 14.63; H161 2.14 2.19 15.17; H162 3.79 1.97 15.51"}}, {"sort": "loss of an alkene", "equation": "C₄H₉S* → C₄H₈ + SH*", "reacting_bonds": {"where_the_path's_search_began": "with a hydrogen going to an S atom bonded to one C and four Ta, for the second molecule that was tried", "bonds_to_form": ["H160–S153"], "bonds_to_break": ["S153–C152", "C151–H160"]}, "outcome": "Two saddles were found on the path. Another proposed path has a saddle 0.76 eV lower in r²SCAN+rVV10, but was passed over, as its product was poorer or its other stages higher or not found.", "doubts": ["Some of these results are doubtful; see the notes after them."], "values": [{"quantity": "energy of the highest saddle, from the surface before it", "eV": {"r²SCAN+rVV10": 1.4, "optB88-vdW": 1.36, "rev-vdW-DF2": 1.36, "RPBE": 1.66}, "agreement": "The slab's 3 methods with dispersion agree on the sign, and span 0.04 eV, or 3% of r²SCAN+rVV10's value. RPBE, without dispersion, has the same sign as r²SCAN+rVV10."}, {"quantity": "largest rise to a saddle on the path itself, between the two states that give it in r²SCAN+rVV10", "definition": "The energy of saddle 2 less that of intermediate 2. It's the path's largest rise from a minimum to a later saddle.", "eV": {"r²SCAN+rVV10": 2.51, "optB88-vdW": 2.18, "rev-vdW-DF2": 2.28, "RPBE": 2.04}, "agreement": "The slab's 3 methods with dispersion span 0.33 eV, or 13% of r²SCAN+rVV10's value."}, {"quantity": "reaction energy with all the products on the surface, from the surface before it", "eV": {"r²SCAN+rVV10": 0.92, "optB88-vdW": 0.84, "rev-vdW-DF2": 0.88, "RPBE": 0.67}, "agreement": "The slab's 3 methods with dispersion agree on the sign, and span 0.08 eV, or 9% of r²SCAN+rVV10's value. RPBE, without dispersion, has the same sign as r²SCAN+rVV10."}, {"quantity": "reaction energy with the by-product in the gas, from the surface before it", "eV": {"r²SCAN+rVV10": 1.49, "optB88-vdW": 1.57, "rev-vdW-DF2": 1.4, "RPBE": 0.16}, "agreement": "The slab's 3 methods with dispersion agree on the sign, and span 0.17 eV, or 11% of r²SCAN+rVV10's value. RPBE, without dispersion, has the same sign as r²SCAN+rVV10."}, {"quantity": "desorption energy of the by-product, which includes the surface's relaxation afterwards, with no barrier searched for", "eV": {"r²SCAN+rVV10": 0.57, "optB88-vdW": 0.73, "rev-vdW-DF2": 0.52, "RPBE": -0.51}, "agreement": "The slab's 3 methods with dispersion agree on the sign, and span 0.21 eV, or 37% of r²SCAN+rVV10's value. RPBE, without dispersion, has the opposite sign to r²SCAN+rVV10."}], "notes": ["Where two minima follow each other on the path, the saddle between them wasn't located. They can differ in conformation or in bonding."], "states": [{"state": "saddle 2", "is": "a saddle", "energy_eV": 1.4, "lengths_Å": {"H160–S153": 1.51, "S153–C152": 3.32, "C151–H160": 1.53}, "angles_deg": {"C152–S153–H160": 32, "C151–H160–S153": 160}, "imaginary_wavenumber_per_cm": 795, "bonded_neighbours_Å": {"C151": "H159 1.08, C152 1.36, C150 1.50", "C152": "H161 1.08, H162 1.08, C151 1.36", "S153": "H160 1.51, Ta61 2.40, Ta60 2.42, Ta57 2.57, Ta64 3.03", "H160": "S153 1.51"}, "bader_charges_e": {"C151": -0.09, "C152": -0.1, "S153": -1.02, "H160": 0.15}, "work_function_eV": 2.2, "dipole_e_Å": 1.9}, {"state": "the path's end", "is": "a minimum", "energy_eV": 0.92, "lengths_Å": {"H160–S153": 1.37, "S153–C152": 3.4, "C151–H160": 3.33}, "bonded_neighbours_Å": {"C151": "H159 1.09, C152 1.33, C150 1.49", "C152": "H162 1.09, H161 1.09, C151 1.33", "S153": "H160 1.37, Ta61 2.40, Ta60 2.41, Ta57 2.66, Ta64 2.85", "H160": "S153 1.37"}, "bader_charges_e": {"C151": -0.04, "C152": -0.08, "S153": -0.85, "H160": 0.0}, "work_function_eV": 2.12, "dipole_e_Å": 1.95}, {"state": "the surface after the step", "is": "a minimum", "lengths_Å": {"H160–S153": 1.37}, "bonded_neighbours_Å": {"S153": "H160 1.37, Ta61 2.40, Ta60 2.42, Ta57 2.70, Ta64 2.82", "H160": "S153 1.37"}, "bader_charges_e": {"S153": -0.84, "H160": -0.02}, "work_function_eV": 2.17, "dipole_e_Å": 1.92}], "notes_on_the_results": {"doubts": ["A lower electronic state turned up at intermediate 1, and was relaxed there. The path itself was followed in a higher one.", "The single point of saddle 1, whose energy is the one used, lies 0.36 eV below the run that made its structure, so the two are probably in different electronic states."]}}], "rates": {"about": "Rates are by transition-state theory, from each named method's energies on r²SCAN+rVV10's structures, with a value for each temperature. The spread is the range of the methods' logarithms. rev-vdW-DF2 and optB88-vdW are close kin, so their agreement shows little. Gases are ideal, with their translation, rigid rotation, symmetry number and spin. Calculated vibrations are r²SCAN+rVV10's harmonic ones, of the whole molecule and of the surface's light atoms that it engages. A small imaginary one counts as real, and any under 50 cm⁻¹ is raised to that. Estimated vibrations come from a rule of ours, which turns a gas's rigid motions into soft vibrations and is fitted to calculated ones, so their prefactors are only typical ones. On 919 calculated states, most of them outside that fit, it misses the free energy's thermal part by 12% on average (about 13-fold in a rate at 280 °C), and by far more with bulky ligands, so it's shifted to match a like calculated state where there is one. Every site is taken to cover 0.2 nm², to match the calculated one, to ignore its neighbours and to trap each molecule that strikes it while it's empty. Desorption follows from that by detailed balance. “At once” marks a constant over kT/h, about 10¹³ s⁻¹, where this theory fails and no spread is given. A reaction's rate is how fast an unreacted site is converted for good, if that were its only reaction. A product can fall back until its by-product leaves, or until a further step uses it up, which is assumed to take a second. Only the time that a site spends unreacted is counted, so a rate can exceed that step's. A layer's group that leaves as a molecule counts as lost only once it's in the gas. Tunnelling, other conformers and a weakly bound molecule's free gliding are left out, so the spread isn't the whole error. These are single steps on an ideal face, and not rates of growth.", "celsius": [150, 250, 350, 450], "reactions": [{"equation": "C₄H₉S* → C₄H₉* + S*", "note": "By r²SCAN+rVV10 at 450 °C its product mostly falls back, so its rate rests on the assumed further step, and would be higher if that is quicker, as when its parts move apart on the metal or one of them desorbs.", "vibrations": "calculated and estimated", "over_its_transition_state": {"log10_prefactor_per_second_at_250_C": 13.0, "arrhenius_activation_energy_eV_at_250_C": {"r²SCAN+rVV10": 0.25, "rev-vdW-DF2": 0.21, "optB88-vdW": 0.22}, "log10_rate_constant_per_second": {"r²SCAN+rVV10": [10.1, 10.6, 11.0, 11.3], "rev-vdW-DF2": [10.5, 11.0, 11.3, 11.6], "optB88-vdW": [10.4, 10.9, 11.2, 11.5], "spread": [0.4, 0.4, 0.3, 0.3]}}, "log10_reverse_rate_constant_per_second": {"r²SCAN+rVV10": [-7.6, -3.6, -0.8, 1.2], "rev-vdW-DF2": [-5.1, -1.6, 0.8, 2.6], "optB88-vdW": [-5.3, -1.7, 0.7, 2.5], "spread": [2.5, 2.0, 1.6, 1.4]}, "log10_rate_of_first_reaching_its_product_per_site_per_second": {"r²SCAN+rVV10": [10.1, 10.6, 11.0, 11.3], "rev-vdW-DF2": [10.5, 11.0, 11.3, 11.6], "optB88-vdW": [10.4, 10.9, 11.2, 11.5], "spread": [0.4, 0.4, 0.3, 0.3]}, "log10_rate_per_site_per_second_if_it_were_the_only_reaction": {"r²SCAN+rVV10": [10.1, 10.6, 11.0, 10.1], "rev-vdW-DF2": [10.5, 11.0, 10.4, 9.0], "optB88-vdW": [10.4, 10.9, 10.4, 9.0], "spread": [0.4, 0.4, 0.6, 1.1]}}, {"equation": "C₄H₉S* → C₄H₈ + SH*", "note": "Its path passes through a minimum at -1.10 eV in r²SCAN+rVV10, and its rate includes the wait there, with another state's vibrations standing in for that minimum's.", "vibrations": "estimated", "over_its_transition_state": {"log10_prefactor_per_second_at_250_C": 13.0, "log10_rate_constant_per_second": {"r²SCAN+rVV10": [-2.4, 0.5, 2.6, 4.0], "rev-vdW-DF2": [-1.9, 0.9, 2.9, 4.3], "optB88-vdW": [-1.9, 0.9, 2.9, 4.3], "spread": [0.5, 0.4, 0.3, 0.3]}}, "log10_rate_per_site_per_second_if_it_were_the_only_reaction": {"r²SCAN+rVV10": [-15.6, -10.1, -6.4, -3.7], "rev-vdW-DF2": [-12.8, -7.9, -4.5, -2.1], "optB88-vdW": [-11.7, -7.0, -3.7, -1.4], "spread": [3.9, 3.1, 2.7, 2.3]}}]}, "notes_on_the_results": {"doubts": ["The layer is crowded, in that its weakest molecule gains 1.6 eV less than a lone one in r²SCAN+rVV10. Any one molecule's loss can relieve that, so a fast loss may only thin the layer.", "In C₄H₉S* → C₄H₉* + S* nothing was followed to the gas. Its products lie where the path ended, which may be far above their lowest places. So the molecule may decompose nearly as fast as it crosses that top."]}, "run_times": ["r²SCAN+rVV10 relaxation, with the learned potential PET-MAD choosing the steps, 2 runs (150 to 162 atoms): 301 to 550 s each on 16 vCPUs (AMD EPYC).", "a run of the DFT code that needed more memory, 15 runs (150 to 162 atoms): 274 to 2,204 s each on 16 vCPUs (AMD EPYC, Intel Xeon).", "r²SCAN+rVV10 single point, with a search for lower electronic states, 18 runs (150 to 162 atoms): 909 to 3,252 s each on 32 vCPUs (AMD EPYC, Intel Xeon).", "search for the step's paths with the learned potential PET-MAD and D3(BJ), 2 runs (162 atoms): 3,085 to 3,276 s each on 32 vCPUs (AMD EPYC, Intel Xeon).", "r²SCAN+rVV10 search for saddles and their ends in the DFT code, with the learned potential PET-MAD choosing the steps, 2 runs (162 atoms): 2,787 to 19,176 s each on 16 vCPUs (AMD EPYC).", "rev-vdW-DF2 single point, with a search for lower electronic states (162 atoms): 493 s on 32 vCPUs (AMD EPYC).", "optB88-vdW single point, with a search for lower electronic states (162 atoms): 553 s on 32 vCPUs (AMD EPYC).", "RPBE single point, with a search for lower electronic states (162 atoms): 1,078 s on 16 vCPUs (AMD EPYC).", "rev-vdW-DF2 single points on 2 structures in the DFT code, with a search for lower electronic states (162 atoms): 1,009 s on 32 vCPUs (AMD EPYC).", "optB88-vdW single points on 2 structures in the DFT code, with a search for lower electronic states (162 atoms): 1,282 s on 32 vCPUs (Intel Xeon).", "RPBE single points on 2 structures in the DFT code, with a search for lower electronic states (162 atoms): 2,289 s on 16 vCPUs (AMD EPYC).", "a run of the DFT code that needed more memory (162 atoms): 12,252 s on 32 vCPUs (AMD EPYC).", "r²SCAN+rVV10 search for saddles and their ends in the DFT code, with the learned potential PET-MAD choosing the steps (162 atoms): 29,374 s on 60 vCPUs (AMD EPYC).", "r²SCAN+rVV10 relaxation, with the learned potential PET-MAD choosing the steps (162 atoms): 3,733 s on 32 vCPUs (Intel Xeon).", "r²SCAN+rVV10 relaxation of a molecule in the DFT code, with the learned potential PET-MAD choosing the steps (12 atoms): 24 s on 8 vCPUs (AMD EPYC).", "r²SCAN+rVV10 single point of a molecule in the DFT code, with a search for lower electronic states (12 atoms): 34 s on 8 vCPUs (AMD EPYC).", "rev-vdW-DF2 single point of a molecule in the DFT code, with a search for lower electronic states (12 atoms): 20 s on 8 vCPUs (AMD EPYC).", "optB88-vdW single point of a molecule in the DFT code, with a search for lower electronic states (12 atoms): 20 s on 8 vCPUs (AMD EPYC).", "RPBE single point of a molecule in the DFT code, with a search for lower electronic states (12 atoms): 13 s on 8 vCPUs (AMD EPYC).", "rev-vdW-DF2 single points on 5 structures in the DFT code, with a search for lower electronic states (162 atoms): 2,119 s on 32 vCPUs (AMD EPYC).", "optB88-vdW single points on 5 structures in the DFT code, with a search for lower electronic states (162 atoms): 3,050 s on 32 vCPUs (Intel Xeon).", "RPBE single points on 5 structures in the DFT code, with a search for lower electronic states (162 atoms): 2,091 s on 32 vCPUs (AMD EPYC).", "r²SCAN+rVV10 force constants by finite differences in the DFT code, 4 runs (162 atoms): 605 to 3,318 s each on 16 vCPUs (AMD EPYC)."]}